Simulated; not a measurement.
{"formula": "Sc7Cl10", "space_group": "C2/m", "property": "band gap", "method": {"name": "HSE06, without phonons or spin–orbit coupling", "program": "dft", "known_error": "We have no test on such magnets, and in our tests on 44 magnetic insulators of 3d metals HSE06 missed the measured gap by 0.7 eV on average."}, "notes": ["Whether the gap is direct is judged in the zone of the magnetic cell, which is 4 times as large as the crystal's primitive cell and folds its bands.", "The remaining notes are on the crystal's structure and ground state.", "r²SCAN can choose the wrong magnetic order, or give one to a crystal that really has none."], "caution": "The crystal's structure or ground state is in some doubt; see the notes after the results.", "values": {"band_gap_eV": 0.53, "gap_type": "direct", "least_direct_gap_eV": 0.53, "sizes_of_the_largest_moments_within_atomic_spheres_μB": {"Sc": 0.3}}, "structure": {"cell": {"a": 18.981, "b": 3.55, "c": 12.334, "beta": 91.31}, "sites": [["Sc", "2a", 0, 0, 0], ["Sc", "4i", 0.1849, 0, 0.531], ["Sc", "4i", 0.3092, 0, 0.7048], ["Sc", "4i", 0.3316, 0, 0.2471], ["Cl", "4i", 0.1028, 0, 0.3571], ["Cl", "4i", 0.1086, 0, 0.8759], ["Cl", "4i", 0.2172, 0, 0.1449], ["Cl", "4i", 0.4121, 0, 0.4043], ["Cl", "4i", 0.4431, 0, 0.883]], "relaxed_in": "r²SCAN", "starting_structure": "a measured one from the Crystallography Open Database"}, "ground_state": {"method": "r²SCAN", "program": "dft", "energy_above_hull_meV_per_atom": 16, "band_gap_eV": 0.2, "magnetic_order": "ferrimagnetic", "kind_of_order_is_decided_in_this_method": false}, "notes_on_the_results": {"notes": ["Both edges belong to the minority spin.", "The remaining notes are on the crystal's structure and ground state.", "The magnetic order is undecided, since most of the net moment is that of Sc spins, alone or in chains or layers, on which the other spins' couplings largely cancel, and no order was obtained that differs only in that these alternate.", "The pattern of the opposed spins is in doubt, since the order that was lowest in rougher runs seems to lack a change of structure by which the ground state gained.", "In its magnetic order, a distortion shifts atoms by up to 0.08 Å, which is averaged out in the structure that is given."]}, "run_times": {"this_property": ["HSE06 single point with band energies, 2 runs (68 atoms, 4 k-points, spin-polarised): 4.1 min (bands at 2 k-points) and 8.6 min (bands at 7 k-points) on 32 vCPUs (AMD EPYC)."]}}